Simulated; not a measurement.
{"formula": "Na3Ca3InP4", "space_group": "P6_3mc", "property": "relaxed structure and formation energy", "method": {"name": "r²SCAN", "program": "dft", "known_error": "On compounds other than oxides and halides in our tests, it missed measured formation enthalpies by 0.06 eV per atom and volumes by 1.6% on average. Its competing phases and elements may have used any of our builds. Put on one zero, their energies agreed within 0.13 meV per atom in nine of ten, but about one magnetic run in fifty ended in another state."}, "notes": ["A learned potential took the relaxation's first steps, and DFT finished it. No distortion of lower symmetry was looked for, except any that an order of spins or orbitals brings, so the crystal may be unstable against one.", "The hull is built from a list of measured and predicted phases of these elements, in the same method. Most of those were relaxed by a learned potential and then loosely by DFT, which in a few left the potential's cell as it was.", "A label such as P1 counts that element's sites, in the structure's order.", "Our list of phases has no other structure of this formula, so none was compared.", "The gap in r²SCAN is typically 20 to 30% too narrow, by our tests."], "structure": {"cell": {"a": 9.354, "c": 7.103}, "sites": [["Na", "6c", 0.1364, 0.8636, 0], ["Ca", "6c", 0.472, 0.528, 0.3372], ["In", "2b", "1/3", "2/3", 0.7171], ["P", "2b", "1/3", "2/3", 0.0799], ["P", "6c", 0.1862, 0.8138, 0.5988]], "relaxed_in": "r²SCAN", "before_relaxation": {"source": "a measured one from the Crystallography Open Database", "space_group": "P6_3mc", "cell": {"a": 9.358, "c": 7.148}, "sites": [["Na", "6c", 0.1437, 0.8563, 0], ["Ca", "6c", 0.473, 0.527, 0.3333], ["In", "2b", "1/3", "2/3", 0.7106], ["P", "2b", "1/3", "2/3", 0.0708], ["P", "6c", 0.1847, 0.8153, 0.5963]]}}, "values": {"formation_energy_eV_per_atom": -0.919, "energy_above_hull_meV_per_atom": 5, "cohesive_energy_eV_per_atom": 3.23, "band_gap_eV": 1.3, "gap_is_direct": true, "least_direct_gap_eV": 1.3, "density_g_per_cm3": 2.64, "volume_Å3_per_atom": 24.47, "magnetic_order": "none", "dimensions_of_bonding": 3, "is_polar": true, "nearest_neighbours_Å": {"In–P": 2.53, "Na–P": 2.79, "Ca–P": 2.9}, "neighbours": {"Na": "4 P (2 at 2.79, 1 at 2.96 and 1 at 3.24 Å) [NaP₄, with angles of 84, 102, 108 and 138°]", "Ca": "6 P at 2.90 to 3.59 Å, 2 In at 3.27 and 3.51 Å and 2 Na at 3.38 Å [CaP₆ octahedron, uneven bonds, angles 74 to 98°]", "In": "4 P (3 at 2.53 and 1 at 2.58 Å) and 3 Ca at 3.27 Å [InP₄ tetrahedron]", "P1": "1 In at 2.58 Å, 6 Ca (3 at 2.90 and 3 at 3.59 Å) and 3 Na at 3.24 Å", "P2": "1 In at 2.53 Å, 3 Na (2 at 2.79 and 1 at 2.96 Å) and 4 Ca (2 at 2.97 and 2 at 3.31 Å)"}, "shortest_distances_of_other_pairs_Å": {"Ca–Ca": 3.67, "Na–In": 3.77, "Na–Na": 3.83}, "lowest_mixture_of_other_formulas": [{"formula": "NaCaP", "space_group": "F-43m", "share_of_atoms": 0.409, "formation_energy_eV_per_atom": -0.996, "structure_is_by_analogy": true}, {"formula": "Ca3InP3", "space_group": "Pnma", "share_of_atoms": 0.318, "formation_energy_eV_per_atom": -1.164, "structure_is_from": "the Materials Project"}, {"formula": "Na3InP2", "space_group": "P2_1/c", "share_of_atoms": 0.273, "formation_energy_eV_per_atom": -0.54, "structure_is_from": "the Materials Project"}], "energy_above_that_mixture_meV_per_atom": 5}, "measured": ["Measured at 200 K: a = 9.358 Å and c = 7.148 Å (Wang et al., Journal of Solid State Chemistry, 2017; COD 1560548). The relaxed volume is 0.7% smaller. In the measured cell, the relaxed fractional coordinates put every atom within 0.12 Å of its measured place. One P atom's 3 nearest Na in the measured crystal lie at a mean of 3.12 Å, and in the relaxed one the same atoms lie at a mean of 3.24 Å. Either the calculation or the measurement may be at fault, since published coordinates are often much less sure than the cell.", "Measured on Na3Ca3InP4 (phase not stated): density 2.62 g/cm³ (200 K, hexagonal, X-ray density).", "Measured: volume 24.64 Å³/atom (200 K, diffraction)."], "notes_on_the_results": {"notes": ["Through its 4 P, Na shares faces with 2 Ca, edges with 2 Ca and 1 In, and corners with 8 Na (Na–P–Na 86 to 117°), 8 Ca and 2 In. Through its 6 P, Ca shares faces with 2 Na, 2 Ca and 1 In, edges with 2 Na, 4 Ca and 1 In, and corners with 8 Na, 8 Ca (Ca–P–Ca 130 to 139°) and 1 In. Through its 4 P, In shares faces with 3 Ca, edges with 3 Na and 3 Ca, and corners with 6 Na and 3 Ca.", "The formation energy is relative to bcc Na, fcc Ca, tetragonal In and black P (measured enthalpies usually start from red P or else from white P, which lies higher).", "The relaxed crystal is itself among the listed phases, and the Materials Project or the COD lists a sample in its space group.", "No moments survive from a start with parallel spins.", "The band gap is direct, at Γ."]}, "run_times": {"relaxation_and_ground_state": ["r²SCAN single point, 2 runs (22 atoms): 33 s (96 k-points) and 46 s (36 k-points, spin-polarised) on 4 vCPUs (AMD EPYC).", "r²SCAN relaxation (22 atoms, 36 k-points, 4 steps): 13 s on 16 vCPUs (AMD EPYC).", "r²SCAN single point with band energies (22 atoms, 36 k-points, bands at 40 k-points): 23 s on 16 vCPUs (AMD EPYC).", "r²SCAN single point with band energies (22 atoms, 36 k-points, bands at 3 k-points): 28 s on 4 vCPUs (AMD EPYC).", "Together these used 17 vCPU-minutes."]}}